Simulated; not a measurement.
{"formula": "SrCa3Pt", "space_group": "Cm", "property": "electric field gradients and quadrupole couplings", "method": {"name": "r²SCAN", "program": "dft", "known_error": "These runs use's own PAW data, which differ from the ground state's."}, "notes": ["The gradients are for atoms at rest. Vzz is the tensor's principal value of largest size. A coupling is the size of eQVzz/h, for the isotope's tabulated quadrupole moment Q (Stone, IAEA, INDC(NDS)-0833, 2021). A site's number counts its element's sites in the structure's order.", "Spin–orbit coupling is left out, which can move the gradients at and beside Pt. In our tests it moved some heavy elements' by next to nothing, and Bi's in Bi₂Se₃ by over half."], "caution": "Some of these results are doubtful; see the notes after them.", "structure": {"cell": {"a": 13.315, "b": 4.153, "c": 14.035, "beta": 114.95}, "sites": [["Sr", "2a", 0, 0, 0], ["Sr", "2a", 0.0236, 0, 0.3887], ["Ca", "2a", 0.2072, 0, 0.8627], ["Ca", "2a", 0.3287, 0, 0.1316], ["Ca", "2a", 0.359, 0, 0.4993], ["Ca", "2a", 0.4742, 0, 0.7629], ["Ca", "2a", 0.6768, 0, 0.2397], ["Ca", "2a", 0.6822, 0, 0.6364], ["Pt", "2a", 0.0241, 0, 0.6325], ["Pt", "2a", 0.6708, 0, 0.0024]], "relaxed_in": "r²SCAN", "starting_structure": "a calculated one from the Alexandria database"}, "values": {"sites": {"Sr1": {"Vzz_1e21_V_per_m2": 4.4, "asymmetry": 0.1, "isotope": "87Sr", "quadrupole_coupling_size_MHz": 32.4, "highest_NQR_line_MHz": 5.4}, "Sr2": {"Vzz_1e21_V_per_m2": -2.67, "asymmetry": 0.09, "isotope": "87Sr", "quadrupole_coupling_size_MHz": 19.7, "highest_NQR_line_MHz": 3.28}, "Ca1": {"Vzz_1e21_V_per_m2": 1.35, "asymmetry": 0.17, "isotope": "43Ca", "quadrupole_coupling_size_MHz": 1.33, "highest_NQR_line_MHz": 0.284}, "Ca2": {"Vzz_1e21_V_per_m2": 2.11, "asymmetry": 0.29, "isotope": "43Ca", "quadrupole_coupling_size_MHz": 2.09, "highest_NQR_line_MHz": 0.443}, "Ca3": {"Vzz_1e21_V_per_m2": 2.15, "asymmetry": 0.23, "isotope": "43Ca", "quadrupole_coupling_size_MHz": 2.12, "highest_NQR_line_MHz": 0.452}, "Ca4": {"Vzz_1e21_V_per_m2": 1.2, "asymmetry": 0.4, "isotope": "43Ca", "quadrupole_coupling_size_MHz": 1.19, "highest_NQR_line_MHz": 0.25}, "Ca5": {"Vzz_1e21_V_per_m2": -1.02, "asymmetry": 0.35, "isotope": "43Ca", "quadrupole_coupling_size_MHz": 1.01, "highest_NQR_line_MHz": 0.213}, "Ca6": {"Vzz_1e21_V_per_m2": 2.78, "asymmetry": 0.29, "isotope": "43Ca", "quadrupole_coupling_size_MHz": 2.74, "highest_NQR_line_MHz": 0.582}, "Pt1": {"Vzz_1e21_V_per_m2": 6.5, "asymmetry": 0.84, "Vzz_axis": "along b"}, "Pt2": {"Vzz_1e21_V_per_m2": 11.8, "asymmetry": 0.88, "Vzz_axis": "along b"}}}, "ground_state": {"method": "r²SCAN", "program": "dft", "energy_above_hull_meV_per_atom": null, "magnetic_order": null}, "notes_on_the_results": {"notes": ["By Löwdin's projections in the DFT code, Pt1's d orbitals hold 9.21 electrons, and dxy + dx²−y² − (dxz + dyz)/2 − dz² is 0.00, with z along the axis of Vzz; Pt2's d orbitals hold 9.21 electrons, and dxy + dx²−y² − (dxz + dyz)/2 − dz² is −0.01, with z along the axis of Vzz. These counts move charge from anions to cations, so they compare only between sites with like neighbours, and to about 0.03 electron. A positive imbalance makes Vzz more positive, but uneven p orbitals, which aren't counted, often outweigh it.", "The gradient at Pt1 and Pt2 is what is left of large parts that cancel.", "At Sr1, Sr2, Ca1, Ca2, Ca3, Ca4, Ca5 and Ca6, a coarser mesh of k-points may change the gradient by up to a quarter, or by 0.04 × 10²¹ V/m² where it is small.", "We haven't compared a gradient at Pt1 and Pt2 with measurement, so the known error doesn't cover it.", "Where the asymmetry is near 1, Vzz's sign and axis say little.", "The remaining notes are on the crystal's structure and ground state.", "We don't give the energy above the hull, which is in doubt."]}, "run_times": {"this_property": ["r²SCAN single point with electric field gradients (10 atoms, 1,200 k-points): 1.9 min on 16 vCPUs (Intel Xeon).", "r²SCAN single point with electric field gradients on a coarser k-mesh as a check (10 atoms, 675 k-points): 5.5 min on 4 vCPUs (Intel Xeon).", "r²SCAN single point (10 atoms, 288 k-points): 22 s on 16 vCPUs (AMD EPYC).", "Together these used 58 vCPU-minutes."]}}